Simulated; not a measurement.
{"formula": "GeSi", "crystal": "ordered SiGe", "space_group": "F-43m", "property": "how much a point defect lowers the lattice thermal conductivity", "of": {"defect": "Mg on Ge's site", "site": "4a (0, 0, 0)", "charge": -1, "unpaired_electrons": 1, "masses_amu": {"Mg": 24.3, "Ge": 72.6}, "1e20_per_cm3_as_percent_of_the_atoms": 0.21}, "method": {"programs": "VASP 6.6.1, with our own scripts for the relaxations and force constants", "steps": ["The defect's spin and starting structure were taken from a separate search of ours in VASP, among several structures. By that search's energies in r²SCAN, set against HSE06's band edges, this is its stable charge for Fermi levels from 0.42 to 0.76 eV above the valence-band top, in a gap of 1.09 eV.", "The aim was to relax it in r²SCAN in supercells of 64 and 216 sites, and in HSE06 and PBEsol in 64, in a uniform background charge, and to take its force constants from moving the nearby atoms by ±0.02 Å, for its scattering of phonons. The runs have a cutoff of 420 eV and one k-point, away from Γ, but for r²SCAN's relaxation in the small supercell, which has 4 symmetric ones."], "sites_in_the_supercells": {"small": 64, "large": 216}}, "no_result": "Relaxed in r²SCAN, in the small supercell with 4 symmetric k-points, its highest filled level lies only 0.04 eV below the lowest empty one of that spin. Its vibrations would then mix those levels, which force constants don't describe.", "structure": {"host": {"cell_in_Å": {"r²SCAN": {"a": 5.553}, "HSE06": {"a": 5.546}, "PBEsol": {"a": 5.56}}, "sites_in_r²SCAN": [["Ge", "4a", 0.0, 0.0, 0.0], ["Si", "4c", 0.25, 0.25, 0.25]], "starting_structure": "a calculated one from the Materials Project"}}, "notes": ["VASP prints its BRMIX warning once in a charged cell's first, rough run, since that starts from neutral atoms' density. That one is harmless."], "run_times": ["r²SCAN relaxation in VASP (64 atoms): 431 s on 32 vCPUs (AMD EPYC)."]}